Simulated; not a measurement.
{"material": "amorphous Y₀.₇Ta₀.₃O₁.₃₁N₀.₃₃ on monolayer MoS₂", "family": "amorphous insulators on monolayer channels", "design": {"channel": "MoS2", "host": "Y", "guest": "Ta", "share": 0.3, "nitrogen": 0.2}, "what": "one periodic stack of amorphous Y₀.₇Ta₀.₃O₁.₃₁N₀.₃₃ and monolayer MoS₂, with two interfaces", "formula": "Mo12Ta12Y28H8N14O55S24", "method": "A stack is periodic, with one perfect trigonal prismatic sheet of 12 formula units between the two faces of a film of the insulator. The film was melted and quenched alone by the learned potential PET-MAD, with every mass set to 25 u, and four hydrogens on each face, which extra anions balance (two H₂O in an oxide). Restraints kept it within 21 Å, the anions apart, and each hydrogen on an anion near its face. That potential, with D3's dispersion, laid the sheet on the film and set the stack's height. Then r²SCAN+rVV10 relaxed its atoms for up to about eight steps at Γ, and r²SCAN at one other k-point lined up the sheet and the film's middle by the potentials at their atoms. The insulator's edges are medians over 6 cells of the glass alone, which PET-MAD quenched and r²SCAN relaxed. They are from PBE0 with 1/ε∞ of exact exchange, in one snapshot of PET-MAD's zero-point and 300 K vibrations. The sheet is cut from the 2H crystal, as r²SCAN+rVV10 relaxes that. Its edges are the free sheet's in HSE06, each moved as spin–orbit coupling moves r²SCAN's. The code is our DFT code, but for the crystal, the spin–orbit shifts and the glass's ε∞, which are VASP's.", "check_against_measurements": {"summary": "This method failed its check, against 20 barriers for holes by photoemission on MoS₂ and WS₂ of one or more layers. A change of insulator was 1.31 eV off (root mean square), where 0.5 was allowed and predicting no change gives 1.28. The values were 1.0 eV off, and the worst, one each of TiO₂ and ZnO, 2.5 eV. Three changes of channel on silica were 0.95 eV off, against 0.57. Six conduction edges by internal photoemission were from 0.4 eV too low to 1.4 eV too high. These figures are from before hydrogen was tethered to the anions in the melt. The channel's gap, which the barrier for electrons subtracts, is unchecked, as are the density, the permittivity and the bonds.", "properties": {}}, "caveats": ["The barriers rest on the dipoles of the film's faces, which the potential and the assumed amount of hydrogen set, and the standard errors leave that out. The potential feels no long-range field, and nothing keeps a film unpolarised. So a stack's barriers are for the film's middle, between faces whose own can differ by 2 eV. An insulator that is grown on a sheet may meet it quite differently, and its screening of the sheet's gap isn't included.", "A stack has a gap if r²SCAN gives it over 0.3 eV at its one k-point. The others are averaged in, and the mean is unsound if they are the majority.", "By our own rule, a cell is partly crystallised if its cations' strongest Bragg peak is over half a perfect crystal's. Glassy ones have 0.15 to 0.4 of it, and some lie between.", "The hybrid's gaps of these glasses can miss those of real films by about 2 eV either way. Silica's is 9.9 eV against a measured 8.9 (Afanas'ev and Stesmans, 2000).", "The quick quench leaves defects in some films, such as molecules of water, or silicon with under four anions."], "this_stack": {"electron_barrier_ev": 3.148, "hole_barrier_ev": -0.313, "r2scan_gap_at_one_k_point_ev": 0.482}, "mean_of_all_stacks": {"electron_barrier_ev": 3.009, "hole_barrier_ev": -0.177, "percent_with_a_gap": 86.667}, "partly_crystallised": false, "strongest_bragg_peak_of_the_cations": 0.379, "closest_pair_across_without_hydrogen": {"atoms": "S–O", "angstrom": 3.01}, "hydrogens_on_no_anion": 0, "oxygens_with_two_or_more_hydrogens": 0, "quench_ps": 13.8, "structure_from_learned_potential": {"lattice_angstrom": [[11.0, 0.0, 0.0], [-5.5, 9.526, 0.0], [0.0, 0.0, 23.93]], "sites_fractional": [["Mo", 0.1641, 0.6801, 0.0582], ["S", 0.8314, 0.3472, 0.9907], ["S", 0.8285, 0.3469, 0.1207], ["Mo", 0.3292, 0.0142, 0.057], ["S", 0.9997, 0.6802, 0.9922], ["S", 0.9944, 0.6792, 0.1218], ["Mo", 0.1617, 0.1798, 0.0571], ["S", 0.8291, 0.8471, 0.9919], ["S", 0.8303, 0.8465, 0.1212], ["Mo", 0.329, 0.5122, 0.0583], ["S", 0.9962, 0.1812, 0.9922], ["S", 0.9958, 0.1806, 0.122], ["Mo", 0.4958, 0.8499, 0.0582], ["S", 0.1639, 0.5129, 0.9933], ["S", 0.1614, 0.5113, 0.1228], ["Mo", 0.4945, 0.3457, 0.0562], ["S", 0.1623, 0.0134, 0.9915], ["S", 0.1616, 0.0131, 0.1217], ["Mo", 0.6638, 0.681, 0.057], ["S", 0.3275, 0.3458, 0.9924], ["S", 0.3298, 0.3454, 0.1223], ["Mo", 0.8292, 0.0144, 0.0568], ["S", 0.4962, 0.6838, 0.995], ["S", 0.4977, 0.682, 0.1227], ["Mo", 0.6621, 0.1811, 0.0556], ["S", 0.33, 0.848, 0.9933], ["S", 0.3293, 0.8491, 0.1232], ["Mo", 0.8298, 0.5132, 0.0557], ["S", 0.4944, 0.1799, 0.991], ["S", 0.4964, 0.1816, 0.1212], ["Mo", 0.9962, 0.8466, 0.0563], ["S", 0.6613, 0.5139, 0.9908], ["S", 0.6627, 0.5128, 0.1209], ["Mo", 0.9961, 0.346, 0.057], ["S", 0.6617, 0.0133, 0.9918], ["S", 0.6623, 0.0178, 0.1211], ["O", 0.1122, 0.7522, 0.3196], ["Y", 0.594, 0.2182, 0.5186], ["Y", 0.3557, 0.6179, 0.7091], ["Y", 0.0508, 0.5172, 0.3073], ["N", 0.4244, 0.7243, 0.6175], ["Y", 0.7022, 0.8358, 0.3104], ["O", 0.4792, 0.832, 0.3957], ["O", 0.8165, 0.4074, 0.6822], ["Y", 0.6695, 0.2565, 0.7417], ["N", 0.4504, 0.7579, 0.8003], ["O", 0.5844, 0.539, 0.3629], ["O", 0.301, 0.2024, 0.4167], ["O", 0.6203, 0.7862, 0.7067], ["Ta", 0.4571, 0.9259, 0.6354], ["Y", 0.9851, 0.867, 0.816], ["O", 0.5729, 0.0676, 0.6841], ["Ta", 0.9986, 0.5336, 0.7174], ["O", 0.8233, 0.6484, 0.5197], ["O", 0.4833, 0.0425, 0.457], ["O", 0.0297, 0.3119, 0.3068], ["O", 0.4988, 0.2927, 0.7233], ["O", 0.2098, 0.7577, 0.4276], ["Ta", 0.635, 0.8544, 0.7785], ["O", 0.3814, 0.4714, 0.5519], ["O", 0.1302, 0.5303, 0.6668], ["Y", 0.8284, 0.517, 0.596], ["Y", 0.0202, 0.1029, 0.6665], ["O", 0.8194, 0.0151, 0.6134], ["Y", 0.4243, 0.3, 0.6354], ["O", 0.7275, 0.7514, 0.8037], ["N", 0.0382, 0.9365, 0.6111], ["N", 0.8189, 0.2698, 0.5228], ["O", 0.7036, 0.4236, 0.8252], ["Y", 0.2601, 0.9825, 0.4186], ["O", 0.444, 0.5007, 0.661], ["Y", 0.4963, 0.2977, 0.3689], ["Ta", 0.4128, 0.5279, 0.3418], ["Y", 0.1231, 0.1879, 0.3408], ["O", 0.2169, 0.6511, 0.2438], ["O", 0.849, 0.7634, 0.2901], ["Ta", 0.5131, 0.6235, 0.5939], ["Y", 0.8127, 0.1756, 0.2842], ["Y", 0.2928, 0.2244, 0.7632], ["O", 0.317, 0.8214, 0.7047], ["O", 0.8841, 0.6881, 0.8748], ["N", 0.0409, 0.9529, 0.3837], ["O", 0.4845, 0.6813, 0.2883], ["N", 0.3026, 0.9493, 0.6121], ["Ta", 0.8961, 0.1594, 0.558], ["O", 0.7222, 0.0555, 0.7859], ["Y", 0.6611, 0.567, 0.8633], ["Y", 0.3624, 0.8017, 0.3081], ["O", 0.0249, 0.5789, 0.5539], ["Ta", 0.8853, 0.9949, 0.4235], ["O", 0.7323, 0.0426, 0.4361], ["N", 0.4171, 0.052, 0.3486], ["O", 0.4344, 0.5434, 0.8829], ["O", 0.1302, 0.4342, 0.4837], ["Y", 0.2394, 0.3037, 0.4835], ["Y", 0.7759, 0.6963, 0.7073], ["O", 0.2343, 0.1369, 0.6799], ["Y", 0.0049, 0.6615, 0.4756], ["O", 0.9459, 0.8972, 0.7251], ["O", 0.8706, 0.0479, 0.3446], ["O", 0.1186, 0.3669, 0.8613], ["O", 0.0487, 0.211, 0.4203], ["Y", 0.5312, 0.869, 0.4904], ["O", 0.2156, 0.9883, 0.7897], ["N", 0.8088, 0.9922, 0.2342], ["O", 0.7245, 0.231, 0.3671], ["Ta", 0.2351, 0.5951, 0.434], ["O", 0.8452, 0.393, 0.2618], ["O", 0.9567, 0.6651, 0.6673], ["Y", 0.1782, 0.5208, 0.5736], ["Ta", 0.5692, 0.041, 0.3806], ["N", 0.3395, 0.3499, 0.3137], ["Ta", 0.9643, 0.7741, 0.3474], ["Y", 0.2695, 0.8095, 0.7954], ["O", 0.5537, 0.0007, 0.5654], ["N", 0.9555, 0.035, 0.8657], ["O", 0.1806, 0.5649, 0.7712], ["O", 0.5945, 0.3672, 0.4524], ["N", 0.2003, 0.659, 0.8713], ["O", 0.3483, 0.4569, 0.78], ["O", 0.7447, 0.807, 0.4102], ["Y", 0.9492, 0.2085, 0.8087], ["Y", 0.9007, 0.2928, 0.4345], ["Y", 0.1408, 0.8842, 0.6888], ["N", 0.071, 0.274, 0.5914], ["Ta", 0.193, 0.9927, 0.5645], ["Ta", 0.2714, 0.5303, 0.8358], ["O", 0.9082, 0.3801, 0.7764], ["O", 0.6014, 0.9776, 0.3057], ["O", 0.6083, 0.349, 0.5885], ["Y", 0.8413, 0.8418, 0.5601], ["O", 0.6175, 0.7326, 0.5254], ["N", 0.0224, 0.6836, 0.772], ["O", 0.2614, 0.5891, 0.3506], ["O", 0.7065, 0.6637, 0.6209], ["O", 0.3276, 0.6841, 0.5027], ["O", 0.3646, 0.5073, 0.4256], ["O", 0.1254, 0.8906, 0.498], ["O", 0.0791, 0.2001, 0.7493], ["O", 0.029, 0.5086, 0.4064], ["Y", 0.6623, 0.5923, 0.4517], ["O", 0.8646, 0.6374, 0.4027], ["O", 0.306, 0.1863, 0.5478], ["Y", 0.9477, 0.5402, 0.8479], ["N", 0.9262, 0.0374, 0.5042], ["H", 0.7473, 0.9607, 0.1995], ["H", 0.8972, 0.9919, 0.222], ["H", 0.8065, 0.4261, 0.2337], ["H", 0.2575, 0.6066, 0.2221], ["H", 0.0357, 0.0956, 0.8925], ["H", 0.4361, 0.5769, 0.9207], ["H", 0.873, 0.9811, 0.8923], ["H", 0.2306, 0.6992, 0.9104]]}, "structure_after_r2scan": {"lattice_angstrom": [[11.0, 0.0, 0.0], [-5.5, 9.526, 0.0], [0.0, 0.0, 23.93]], "sites_fractional": [["Mo", 0.1464, 0.685, 0.0606], ["S", 0.8144, 0.3535, 0.9926], ["S", 0.8115, 0.353, 0.1232], ["Mo", 0.3125, 0.0198, 0.0595], ["S", 0.9836, 0.6861, 0.9939], ["S", 0.9782, 0.685, 0.1247], ["Mo", 0.1453, 0.1856, 0.0595], ["S", 0.8123, 0.8518, 0.9935], ["S", 0.8136, 0.8511, 0.1231], ["Mo", 0.3114, 0.5179, 0.0606], ["S", 0.9791, 0.1859, 0.9941], ["S", 0.978, 0.1848, 0.1247], ["Mo", 0.4792, 0.8547, 0.0605], ["S", 0.1464, 0.5183, 0.9951], ["S", 0.1438, 0.5165, 0.1256], ["Mo", 0.4785, 0.3524, 0.0587], ["S", 0.1466, 0.0197, 0.9938], ["S", 0.1448, 0.0183, 0.1246], ["Mo", 0.646, 0.6858, 0.059], ["S", 0.3107, 0.3523, 0.9943], ["S", 0.3127, 0.3511, 0.1252], ["Mo", 0.8123, 0.0189, 0.059], ["S", 0.4774, 0.6882, 0.9968], ["S", 0.4803, 0.6866, 0.1255], ["Mo", 0.6456, 0.1868, 0.0578], ["S", 0.3126, 0.8528, 0.9952], ["S", 0.3123, 0.8539, 0.1258], ["Mo", 0.8137, 0.5201, 0.058], ["S", 0.4775, 0.1854, 0.9932], ["S", 0.4803, 0.1871, 0.1241], ["Mo", 0.9799, 0.8516, 0.0584], ["S", 0.6456, 0.5196, 0.9926], ["S", 0.6466, 0.5189, 0.1237], ["Mo", 0.9791, 0.352, 0.0593], ["S", 0.6449, 0.0184, 0.9936], ["S", 0.6471, 0.0231, 0.1241], ["O", 0.1055, 0.7488, 0.3149], ["Y", 0.5962, 0.2149, 0.5188], ["Y", 0.3664, 0.6189, 0.7078], ["Y", 0.0543, 0.5157, 0.3062], ["N", 0.4297, 0.7215, 0.6155], ["Y", 0.694, 0.8338, 0.317], ["O", 0.4982, 0.834, 0.3925], ["O", 0.8253, 0.4031, 0.6802], ["Y", 0.6771, 0.2538, 0.7399], ["N", 0.4594, 0.7541, 0.8008], ["O", 0.5876, 0.5431, 0.3636], ["O", 0.3062, 0.2021, 0.4175], ["O", 0.6226, 0.785, 0.7055], ["Ta", 0.4646, 0.9233, 0.6345], ["Y", 0.9908, 0.8627, 0.813], ["O", 0.5831, 0.0652, 0.683], ["Ta", 0.0055, 0.5317, 0.7155], ["O", 0.8331, 0.6473, 0.5179], ["O", 0.4879, 0.0372, 0.4564], ["O", 0.0351, 0.3106, 0.3011], ["O", 0.5038, 0.2868, 0.7223], ["O", 0.2211, 0.7592, 0.4188], ["Ta", 0.643, 0.854, 0.7772], ["O", 0.3814, 0.4694, 0.5508], ["O", 0.1395, 0.5311, 0.6663], ["Y", 0.8367, 0.5118, 0.5931], ["Y", 0.0251, 0.0997, 0.6654], ["O", 0.8241, 0.0092, 0.6126], ["Y", 0.4292, 0.2971, 0.6346], ["O", 0.7345, 0.7477, 0.7998], ["N", 0.0449, 0.9324, 0.6099], ["N", 0.8215, 0.2712, 0.5248], ["O", 0.708, 0.4175, 0.8223], ["Y", 0.2648, 0.9831, 0.4186], ["O", 0.4547, 0.5009, 0.6602], ["Y", 0.4988, 0.2978, 0.3688], ["Ta", 0.4149, 0.5262, 0.3399], ["Y", 0.1259, 0.1877, 0.3378], ["O", 0.2276, 0.6533, 0.244], ["O", 0.8435, 0.7666, 0.2911], ["Ta", 0.5184, 0.6208, 0.5918], ["Y", 0.8151, 0.1731, 0.284], ["Y", 0.2986, 0.2176, 0.7622], ["O", 0.3276, 0.8189, 0.7043], ["O", 0.8826, 0.6809, 0.8739], ["N", 0.0462, 0.955, 0.3824], ["O", 0.4838, 0.6786, 0.2867], ["N", 0.3125, 0.9514, 0.6124], ["Ta", 0.898, 0.158, 0.5588], ["O", 0.7306, 0.0546, 0.786], ["Y", 0.6619, 0.5623, 0.8565], ["Y", 0.3576, 0.8048, 0.3136], ["O", 0.0363, 0.5835, 0.5526], ["Ta", 0.896, 0.0001, 0.423], ["O", 0.7398, 0.0461, 0.4357], ["N", 0.4218, 0.0535, 0.3492], ["O", 0.4467, 0.5506, 0.8849], ["O", 0.1325, 0.429, 0.4837], ["Y", 0.2416, 0.2988, 0.4832], ["Y", 0.7798, 0.6947, 0.7036], ["O", 0.2394, 0.1339, 0.6794], ["Y", 0.0158, 0.6625, 0.4733], ["O", 0.9531, 0.8929, 0.7233], ["O", 0.8723, 0.0497, 0.3441], ["O", 0.1281, 0.3638, 0.8609], ["O", 0.0548, 0.2133, 0.4179], ["Y", 0.539, 0.8673, 0.4888], ["O", 0.2224, 0.9851, 0.7887], ["N", 0.7955, 0.9818, 0.2341], ["O", 0.7317, 0.2332, 0.3665], ["Ta", 0.237, 0.5873, 0.4327], ["O", 0.8509, 0.3905, 0.2584], ["O", 0.9611, 0.66, 0.6667], ["Y", 0.1851, 0.5201, 0.5727], ["Ta", 0.5771, 0.0446, 0.3802], ["N", 0.3451, 0.3479, 0.3122], ["Ta", 0.9629, 0.7746, 0.3461], ["Y", 0.2779, 0.8069, 0.795], ["O", 0.561, 0.9969, 0.5646], ["N", 0.9627, 0.0306, 0.8658], ["O", 0.1911, 0.5628, 0.7711], ["O", 0.6, 0.3649, 0.4522], ["N", 0.2043, 0.6544, 0.8717], ["O", 0.3619, 0.4532, 0.7822], ["O", 0.7567, 0.8099, 0.4122], ["Y", 0.9565, 0.2067, 0.8084], ["Y", 0.9043, 0.2921, 0.4363], ["Y", 0.1485, 0.8813, 0.6873], ["N", 0.0708, 0.2719, 0.593], ["Ta", 0.2008, 0.9906, 0.5639], ["Ta", 0.28, 0.5276, 0.8345], ["O", 0.9174, 0.3796, 0.7751], ["O", 0.6006, 0.9801, 0.3048], ["O", 0.6132, 0.3497, 0.5877], ["Y", 0.8498, 0.8409, 0.5574], ["O", 0.6226, 0.7281, 0.5232], ["N", 0.0318, 0.683, 0.7712], ["O", 0.2633, 0.5844, 0.3494], ["O", 0.7139, 0.6655, 0.6182], ["O", 0.3286, 0.6856, 0.4995], ["O", 0.3649, 0.504, 0.4242], ["O", 0.1349, 0.8877, 0.4975], ["O", 0.0841, 0.1936, 0.7496], ["O", 0.0333, 0.5058, 0.4053], ["Y", 0.6696, 0.5908, 0.4516], ["O", 0.871, 0.6369, 0.4016], ["O", 0.3101, 0.1849, 0.5481], ["Y", 0.9537, 0.5391, 0.8451], ["N", 0.935, 0.0436, 0.5036], ["H", 0.7189, 0.9325, 0.205], ["H", 0.8723, 0.9603, 0.2237], ["H", 0.7949, 0.4258, 0.2421], ["H", 0.2843, 0.6138, 0.232], ["H", 0.0431, 0.095, 0.8917], ["H", 0.4564, 0.6059, 0.9179], ["H", 0.8817, 0.9742, 0.8927], ["H", 0.2412, 0.7013, 0.9095]]}, "definitions": "The barrier for holes is the channel's valence edge less the insulator's, and that for electrons is the insulator's conduction edge less the channel's. By our own rule, the glass's valence edge passes over one filled level for every 20 anions, which in oxides usually puts it 0.2 to 0.7 eV under the highest, and with nitrogen can put it further. Its conduction edge passes over up to as many empty levels that are spread over fewer than ten atoms.", "run_times": ["r²SCAN and HSE06 on the channel in our DFT code, 2 runs (3 to 12 atoms): 8 to 30 s each on 16 vCPUs (AMD EPYC, Intel Xeon).", "melt, quench and vibrations of the glass with PET-MAD, 6 runs (95 atoms): 1,697 to 2,143 s each on 4 vCPUs (AMD EPYC).", "r²SCAN relaxation of the glass in our DFT code, 6 runs (95 atoms): 144 to 539 s each on 16 vCPUs (AMD EPYC, Intel Xeon).", "levels of the glass in our DFT code, once with HSE06 and twice with dielectric-dependent PBE0, 6 runs (95 atoms): 181 to 455 s each on 16 vCPUs (AMD EPYC, Intel Xeon).", "melt and quench of the film with PET-MAD, 16 runs (117 atoms): 1,217 to 2,464 s each on 4 vCPUs (AMD EPYC).", "relaxation of the sheet on the film with PET-MAD and D3, 16 runs (153 atoms): 369 to 781 s each on 4 vCPUs (AMD EPYC).", "r²SCAN+rVV10 relaxation of the stack in our DFT code, 15 runs (153 atoms): 61 to 150 s each on 16 vCPUs (AMD EPYC, Intel Xeon).", "r²SCAN+rVV10 relaxation of the stack in our DFT code, with no result as it stopped with an error, 2 runs: 111 to 113 s each on 16 vCPUs (AMD EPYC)."]}